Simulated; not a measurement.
{"material": "amorphous B₇₃H₂₇ at 2.136 g/cm³", "nominal_atomic_percent": {"B": 73.0, "H": 27.0}, "how_its_cells_were_made": "Learned potentials (NEPs) cooled 6 melts of about 122 atoms (starting temperature 2100 to 2300 K) at 4.6 to 20 K/ps, at the stated density. Of several coolings of each, the amorphous one of lowest energy was annealed by the learned potential PET-MAD. The amorphous ones were 6 from NEP89. VASP, in r²SCAN+rVV10 without spin, then relaxed each glass's atoms at 0 K. Springs hindered gas molecules from forming while it was hot. The density is an input. So fast a quench leaves far more dangling bonds than a real film has, and the composition may really crystallise or unmix.", "caution": "Some of these results are doubtful; see the notes after them.", "cell": "Number 1 of 5. One cell's values scatter about the glass's.", "atoms_in_the_cell": {"B": 89, "H": 33}, "structure": {"method": "A learned potential's quench, last relaxed in r²SCAN+rVV10 by our DFT code.", "cubic_cell_side_angstrom": 9.181, "positions_angstrom": {"B": [[2.73, 1.41, 7.81], [3.39, 6.42, 6.68], [0.8, 0.91, 4.54], [6.1, 6.0, 9.09], [1.27, 2.52, 4.05], [7.16, 1.52, 2.74], [8.62, 1.63, 6.9], [4.92, 4.21, 5.65], [5.96, 5.64, 5.55], [5.06, 8.43, 4.85], [6.7, 9.01, 5.05], [4.19, 1.42, 2.38], [7.08, 5.94, 4.38], [8.82, 7.9, 6.11], [5.41, 8.02, 1.78], [3.99, 8.19, 6.3], [3.13, 5.48, 8.17], [0.4, 0.08, 3.09], [1.1, 8.32, 6.74], [7.7, 0.47, 0.13], [3.08, 2.34, 0.02], [2.81, 2.52, 3.24], [7.87, 4.48, 1.94], [5.59, 2.01, 3.48], [6.95, 1.37, 4.37], [8.54, 1.78, 8.61], [7.83, 4.5, 3.6], [5.1, 8.87, 8.58], [7.14, 7.98, 2.22], [7.09, 7.7, 3.91], [0.12, 1.7, 3.0], [7.12, 5.89, 1.24], [2.38, 7.65, 5.78], [0.54, 6.63, 3.68], [6.41, 4.33, 6.56], [2.67, 8.31, 9.05], [6.46, 5.15, 2.71], [0.19, 5.1, 2.81], [5.77, 7.42, 8.04], [7.7, 0.04, 3.41], [3.25, 6.77, 0.29], [4.97, 0.4, 1.15], [4.24, 5.7, 5.39], [1.83, 3.24, 0.79], [0.87, 0.98, 7.75], [2.62, 7.87, 7.4], [5.4, 0.97, 4.98], [3.47, 6.28, 3.7], [0.24, 0.47, 0.23], [2.93, 7.79, 2.84], [7.18, 1.2, 7.79], [8.78, 5.46, 4.59], [8.32, 7.21, 1.21], [5.04, 3.52, 7.19], [8.45, 7.05, 4.73], [5.99, 4.42, 8.32], [4.45, 5.5, 0.26], [8.84, 5.59, 1.12], [2.5, 1.36, 4.62], [8.76, 7.83, 2.87], [5.78, 1.8, 1.73], [7.76, 7.53, 7.43], [6.44, 5.99, 7.3], [2.14, 7.27, 1.43], [6.1, 6.77, 2.82], [1.7, 2.61, 8.24], [5.12, 6.93, 6.35], [6.86, 8.77, 8.05], [1.26, 2.6, 2.2], [3.7, 0.6, 9.13], [4.03, 0.87, 3.98], [2.62, 1.82, 1.64], [2.57, 6.01, 5.15], [7.6, 9.18, 6.45], [4.98, 7.19, 0.34], [0.18, 0.43, 6.03], [8.52, 8.08, 9.01], [6.73, 0.37, 1.47], [0.95, 0.9, 1.69], [1.97, 8.92, 3.94], [4.19, 4.13, 8.43], [0.6, 6.71, 1.98], [2.0, 7.23, 4.17], [0.19, 7.23, 7.66], [1.08, 8.51, 8.47], [3.59, 4.43, 6.78], [3.73, 0.06, 7.58], [4.65, 7.53, 3.37], [4.11, 8.92, 2.59]], "H": [[2.6, 6.09, 1.16], [2.32, 4.3, 0.97], [6.74, 3.76, 8.94], [8.71, 2.67, 6.34], [9.17, 4.91, 5.57], [7.43, 3.8, 6.34], [5.52, 3.14, 3.65], [2.26, 0.58, 1.55], [5.88, 2.72, 1.01], [7.71, 3.49, 4.17], [3.43, 3.51, 3.33], [6.27, 1.92, 7.8], [1.01, 3.4, 4.79], [4.67, 3.45, 4.83], [5.47, 4.52, 2.73], [3.38, 5.36, 2.95], [7.79, 3.46, 1.38], [8.17, 2.32, 2.57], [7.66, 6.21, 7.09], [2.8, 1.66, 5.75], [5.22, 1.48, 6.01], [8.55, 2.87, 9.04], [1.88, 5.07, 5.21], [1.24, 3.46, 7.56], [2.01, 5.27, 8.47], [4.13, 3.12, 0.07], [4.87, 2.37, 7.24], [0.55, 6.11, 7.72], [0.04, 5.15, 0.09], [2.66, 3.85, 6.39], [4.29, 4.97, 1.31], [1.16, 4.46, 2.88], [7.61, 2.1, 4.99]]}}, "density": {"method": "It's an input.", "g_per_cm3": 2.14}, "pressure": {"method": "The static pressure at that density, in r²SCAN+rVV10 by our DFT code.", "known_error": "It was within 1.5 GPa of VASP's in 19 films. It depends on the quench, and isn't a prediction of a deposited film's stress.", "caution": "Some of these results are doubtful; see the notes after them.", "gpa": 14.5, "notes_on_the_results": {"caution": ["At this density the quenched network is strongly compressed, so the values below aren't those of a film that is free of stress."]}}, "thermal_conductivity": {"method": "Calculated by the harmonic theory of Allen and Feldman, in r²SCAN+rVV10 without spin, by our plane-wave PAW DFT code. That relaxed the cell's atoms again at its volume, to 0.003 eV/Å, and found its force constants by perturbation theory, at 500 eV and the k-point (¼, ¼, ¼). They were interpolated to 4×4×4 wavevectors. The long-ranged forces of the Born charges are left out in this cell, where the filled and empty levels at that k-point, which may be a defect's, lie within 0.5 eV, and the levels there are smeared by 0.05 eV. A mode's diffusivity sums its couplings to the others by the heat flux, and we gave that sum's delta function a Gaussian's standard deviation of 2.1 meV, which is four spacings of the lower half of the modes. The modes have Bose–Einstein statistics, and the structure is frozen at every temperature. Anharmonicity, the long free paths of sound waves, any electrons' heat and a film's interfaces are left out.", "known_error": "It failed its check, and can read far too low. For 17 films of silicon nitride, silicon and carbon at room temperature, it gave a median 0.7 of the measured value, and 0.4 to 1.0 for eight in ten. It told them apart no better than one constant does. Hydrogenated silicon came out at a third of the measured value, and a bulk diamond-like carbon at under a tenth. Three carbon films read 0.8 to 1.5 at room temperature, and 0.4 to 0.9 at 100 K.", "cautions": ["Some of these results are doubtful; see the notes after them."], "at_300_k_w_per_m_k": 1.07, "along_x_y_and_z_at_300_k_w_per_m_k": [1.25, 0.655, 1.3], "by_temperature_w_per_m_k": {"100 K": 0.375, "150 K": 0.589, "200 K": 0.777, "250 K": 0.936, "300 K": 1.07, "400 K": 1.26, "500 K": 1.38, "600 K": 1.45}, "notes_on_the_results": {"cautions": ["In this cell, halving or doubling the Gaussian changes the value at 300 K by 13%.", "In this cell, halving or doubling the Gaussian changes the value at 100 K by 35%."]}}, "notes_on_the_results": {"caution": ["Some or all of this glass's cells have partly unmixed, into domains about as wide as a cell. So the values can depend on the cell's size, and needn't be a uniform glass's."], "remarks": ["At this density 1 of the 6 melts ended with a large hole, or with no network that runs through the cell in all three directions, and is left out."]}, "run_times": ["r²SCAN+rVV10 relaxation, perturbation theory and Allen–Feldman sums in our DFT code (122 atoms): 347 s on 16 vCPUs (AMD EPYC)."]}